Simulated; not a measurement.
{"formula": "CeMgGa", "space_group": "P-62m", "property": "relaxed structure and formation energy", "method": {"name": "r²SCAN", "program": "dft", "known_error": "On alloys and other crystals with few anions or none in our tests, it missed measured formation enthalpies by 0.05 eV per atom and volumes by 1.5% on average."}, "notes": ["A learned potential took the relaxation's first steps, and DFT finished it. No distortion of lower symmetry was looked for, except any that an order of spins or orbitals brings, so the crystal may be unstable against one.", "The hull is built from a list of measured and predicted phases of these elements, in the same method. Most of those were relaxed by a learned potential and then loosely by DFT, which in a few left the potential's cell as it was.", "The states at the Fermi level are averaged over about 0.1 eV.", "A label such as Ga1 counts that element's sites, in the structure's order.", "The formation energy is relative to fcc Ce, hcp Mg and α-Ga.", "r²SCAN leaves the 4f electron of trivalent Ce at the Fermi level, which can make an insulator a metal. A partly filled 4f shell has several states in r²SCAN, and a calculation can end in one that is up to 0.1 eV per atom above the lowest.", "r²SCAN can give a metal moments that are too large, or that the real one lacks, and can choose the wrong order.", "The moment on Ce is the spin alone, without the orbital moment, which opposes the spin and is usually larger."], "caution": "Some of these results are doubtful; see the notes after them.", "structure": {"cell": {"a": 7.489, "c": 4.587}, "sites": [["Ce", "3f", 0.4235, 0, 0], ["Mg", "3g", 0.7583, 0, 0.5], ["Ga", "1a", 0, 0, 0], ["Ga", "2d", "1/3", "2/3", 0.5]], "relaxed_in": "r²SCAN", "before_relaxation": {"source": "a measured one from the Crystallography Open Database", "space_group": "P-62m", "cell": {"a": 7.527, "c": 4.548}, "sites": [["Ce", "3f", 0.4224, 0, 0], ["Mg", "3g", 0.7572, 0, 0.5], ["Ga", "1a", 0, 0, 0], ["Ga", "2d", "1/3", "2/3", 0.5]]}}, "values": {"formation_energy_eV_per_atom": -0.489, "energy_above_hull_meV_per_atom": 0, "cohesive_energy_eV_per_atom": 3.33, "band_gap_eV": 0.0, "states_at_fermi_level_per_eV_per_atom": 0.14, "unenhanced_sommerfeld_coefficient_mJ_per_K2_per_mol_of_atoms": 0.34, "density_g_per_cm3": 5.24, "volume_Å3_per_atom": 24.76, "magnetic_order": "antiferromagnetic", "kind_of_order_is_decided_in_this_method": false, "net_moment_μB_per_formula_unit": 0.0, "dimensions_of_bonding": 3, "is_polar": false, "nearest_neighbours_Å": {"Mg–Ga": 2.9, "Ce–Ga": 3.17}, "neighbours": {"Ce": "5 Ga (1 at 3.17 and 4 at 3.20 Å), 6 Mg (2 at 3.40 and 4 at 3.59 Å) and 4 Ce at 3.87 Å", "Mg": "4 Ga (2 at 2.90 and 2 at 2.92 Å), 2 Mg at 3.13 Å and 6 Ce (2 at 3.40 and 4 at 3.59 Å)", "Ga1": "6 Mg at 2.92 Å and 3 Ce at 3.17 Å", "Ga2": "3 Mg at 2.90 Å and 6 Ce at 3.20 Å"}, "lowest_mixture_of_other_formulas": [{"formula": "Ce3Mg4Ga4", "space_group": "Immm", "share_of_atoms": 0.786, "formation_energy_eV_per_atom": -0.471, "structure_is_from": "Alexandria"}, {"formula": "Ce2Ga", "space_group": "Pnma", "share_of_atoms": 0.143, "formation_energy_eV_per_atom": -0.448, "structure_is_from": "OQMD"}, {"formula": "CeMg2", "space_group": "Fd-3m", "share_of_atoms": 0.071, "formation_energy_eV_per_atom": -0.066, "structure_is_from": "the Materials Project"}], "energy_above_that_mixture_meV_per_atom": -50}, "measured": ["Measured at an unlisted temperature: a = 7.527 Å and c = 4.548 Å (Kraft et al., Chemistry of Materials 15, 2998, 2003; COD 4002634). The relaxed volume is 0.2% smaller. In the measured cell, the relaxed fractional coordinates put every atom within 0.01 Å of its measured place.", "The measured magnetic order is antiferromagnetic (quoted by Matar et al., Solid State Sciences, 2015).", "A real order can be non-collinear, or repeat over a longer distance than any of the few arrangements that are calculated.", "Measured: volume 24.79 Å³/atom (diffraction)."], "notes_on_the_results": {"notes": ["Learned potentials relaxed some other structures of this formula and put them higher, and DFT didn't calculate them. The nearest is in space group P6_3/mmc, and is estimated to lie about 70 meV per atom higher.", "The relaxed crystal is itself among the listed phases, one from the Materials Project, and the Materials Project or the COD lists a sample in its space group.", "The magnetic order is undecided, since the states that were compared may fill their orbitals differently.", "It has no gap, as the valence and conduction bands overlap, by at least 0.29 eV."]}, "run_times": {"relaxation_and_ground_state": ["r²SCAN single point, 8 runs (9 atoms): from 27 s (243 k-points, light settings) to 17 min (243 k-points, spin-polarised, light settings) on 4 vCPUs, summing to 31 min.", "r²SCAN single point, 9 runs (18 atoms, spin-polarised): from 51 s (135 k-points, light settings) to 14 min (180 k-points, light settings) on 16 vCPUs, summing to 57 min.", "r²SCAN relaxation, 2 runs (spin-polarised, 5 steps): 1.7 min (9 atoms, 225 k-points) and 1.9 min (18 atoms, 100 k-points) on 16 vCPUs (AMD EPYC).", "r²SCAN single point, stopped by an error (18 atoms, 162 k-points, spin-polarised, light settings): 4.6 min on 16 vCPUs (AMD EPYC).", "r²SCAN single point, with its SCF unconverged (18 atoms, 180 k-points, spin-polarised, light settings): 5.2 min on 16 vCPUs (AMD EPYC).", "r²SCAN single point with band energies, 4 runs (18 atoms, 294 k-points, spin-polarised): from 80 s (bands at 17 k-points) to 3.8 min (bands at 163 k-points) on 16 vCPUs (AMD EPYC), summing to 10 min.", "Together these used 24 vCPU-hours."]}}